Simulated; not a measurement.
{"formula": "La2FeGaO6", "space_group": "P2_1/c", "property": "relaxed structure and formation energy", "method": {"name": "r²SCAN+U (U = 2.5 eV on Fe)", "program": "dft", "known_error": "On oxides and halides with a U in our tests, it missed measured formation enthalpies by 0.03 eV per atom and volumes by 1% on average. Its competing phases and elements may have used any of our builds. Put on one zero, their energies agreed within 0.13 meV per atom in nine of ten, but about one magnetic run in fifty ended in another state."}, "notes": ["A learned potential took the relaxation's first steps, and DFT finished it. No distortion of lower symmetry was looked for, except any that an order of spins or orbitals brings, so the crystal may be unstable against one.", "The hull is built from a list of measured and predicted phases of these elements, in the same method. Most of those were relaxed by a learned potential and then loosely by DFT, which in a few left the potential's cell as it was.", "The energies of the metals with a U, and of O₂, F₂ and Cl₂, each have a shift that is fitted to measured formation enthalpies.", "A label such as O1 counts that element's sites, in the structure's order.", "Through its 9 O, La shares faces with 1 Fe and 1 Ga, edges with 6 La, 3 Fe and 3 Ga, and corners with 6 La. Through its 6 O, Fe shares faces with 2 La, edges with 6 La, and corners with 6 Ga. Through its 6 O, Ga shares faces with 2 La, edges with 6 La, and corners with 6 Fe.", "Our list of phases has no other structure of this formula, so none was compared.", "The relaxed crystal is itself among the listed phases, one from the Materials Project.", "Its gap is called direct or indirect in the zone of the magnetic cell, which is twice as large as the crystal's primitive cell and folds its bands.", "In our tests on oxides, the gap in r²SCAN with a U missed measured ones by 0.5 eV on average, and was about as often too wide as too narrow.", "r²SCAN+U can choose the wrong magnetic order, or give one to a crystal that really has none."], "structure": {"cell": {"a": 5.545, "b": 5.55, "c": 9.595, "beta": 125.24}, "sites": [["La", "4e", 0.2567, 0.0281, 0.7502], ["Fe", "2a", 0, 0, 0], ["Ga", "2d", 0.5, 0, 0.5], ["O", "4e", 0.178, 0.0131, 0.2522], ["O", "4e", 0.262, 0.7172, 0.0397], ["O", "4e", 0.3224, 0.2211, 0.0398]], "relaxed_in": "r²SCAN+U (U = 2.5 eV on Fe)", "before_relaxation": {"source": "a calculated one from the Materials Project", "space_group": "P2_1/c", "cell": {"a": 5.585, "b": 5.599, "c": 9.674, "beta": 125.19}, "sites": [["La", "4e", 0.2582, 0.0303, 0.7503], ["Fe", "2a", 0, 0, 0], ["Ga", "2d", 0.5, 0, 0.5], ["O", "4e", 0.171, 0.0163, 0.2514], ["O", "4e", 0.2633, 0.7162, 0.0433], ["O", "4e", 0.3264, 0.2186, 0.0431]]}}, "values": {"formation_energy_eV_per_atom": -2.94, "energy_above_hull_meV_per_atom": 11, "band_gap_eV": 2.41, "gap_is_direct": true, "least_direct_gap_eV": 2.41, "density_g_per_cm3": 6.88, "volume_Å3_per_atom": 12.06, "magnetic_order": "antiferromagnetic", "kind_of_order_is_decided_in_this_method": true, "net_moment_μB_per_formula_unit": 0.0, "dimensions_of_bonding": 3, "is_polar": false, "nearest_neighbours_Å": {"Ga–O": 1.98, "Fe–O": 2.01, "La–O": 2.41}, "neighbours": {"La": "9 O at 2.41 to 3.04 Å [1 more O at 3.16 Å]", "Fe": "6 O (2 at 2.01 and 4 at 2.02 Å) [FeO₆ octahedron]", "Ga": "6 O (2 at 1.98 and 4 at 1.99 Å) [GaO₆ octahedron]", "O1": "1 Ga at 1.99 Å, 1 Fe at 2.02 Å (Ga–O–Fe 156°) and 3 La (1 at 2.41, 1 at 2.58 and 1 at 3.04 Å)", "O2": "1 Ga at 1.98 Å, 1 Fe at 2.02 Å (Ga–O–Fe 157°) and 3 La (1 at 2.45, 1 at 2.64 and 1 at 2.81 Å)", "O3": "1 Ga at 1.99 Å, 1 Fe at 2.01 Å (Ga–O–Fe 157°) and 3 La (1 at 2.45, 1 at 2.64 and 1 at 2.80 Å)"}, "shortest_distances_of_other_pairs_Å": {"La–Ga": 3.27, "La–Fe": 3.27, "La–La": 3.87, "Fe–Ga": 3.92}, "lowest_mixture_of_other_formulas": [{"formula": "LaFeO3", "space_group": "Pnma", "share_of_atoms": 0.5, "formation_energy_eV_per_atom": -2.848, "structure_is_from": "the Materials Project"}, {"formula": "LaGaO3", "space_group": "Pnma", "share_of_atoms": 0.5, "formation_energy_eV_per_atom": -3.054, "structure_is_from": "the Materials Project"}], "energy_above_that_mixture_meV_per_atom": 11}, "notes_on_the_results": {"notes": ["The formation energy is relative to double hcp La, Fe's fitted energy, α-Ga and O₂'s fitted energy.", "Occupations of the d shells' natural orbitals, out of 1 for each spin, with U = 2.5 eV on Fe: Fe, majority 1.00 × 3, 0.99 × 2 and minority 0.26, 0.25, 0.10 × 2, 0.09."]}, "run_times": {"relaxation_and_ground_state": ["The learned potential PET-OMat, first guess at the structure, which DFT may not use (20 atoms): 6 s on 4 vCPUs (AMD EPYC).", "r²SCAN+U single point, 12 runs: from 11 s (20 atoms, 24 k-points, light settings) to 34 s (40 atoms, 12 k-points, spin-polarised, light settings) on 4 vCPUs (AMD EPYC), summing to 4.4 min.", "r²SCAN+U single point, 4 runs (spin-polarised): from 6 s (40 atoms, 12 k-points, light settings) to 83 s (40 atoms, 96 k-points) on 16 vCPUs (AMD EPYC), summing to 2.0 min.", "r²SCAN+U relaxation (20 atoms, 36 k-points, spin-polarised, 5 steps): 14 s on 16 vCPUs (AMD EPYC).", "r²SCAN+U single point with band energies, 2 runs (40 atoms, 96 k-points, spin-polarised): 1.7 min (bands at 27 k-points) and 2.5 min (bands at 92 k-points) on 16 vCPUs (AMD EPYC).", "Together these used 2.0 vCPU-hours."]}}